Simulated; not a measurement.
{"formula": "Ni5RuZn4", "space_group": "P4/mmm", "property": "magnetic ground state among collinear orders", "method": {"name": "r²SCAN", "program": "dft", "known_error": "On metals with no moment on V to Ni or in an f shell in our tests, it told rightly whether a magnet has a net moment or is an antiferromagnet in 4 of 7, gave moments to 7 of 18 that have no magnetic order, and made weak magnets' moments several times too large. Its competing phases and elements may have used any of our builds. Put on one zero, their energies agreed within 0.13 meV per atom in nine of ten, but about one magnetic run in fifty ended in another state."}, "notes": ["The moments are spins alone, and a site's is that within a sphere whose radius is about 0.4 of its atom's shortest bond.", "A label such as Ni3 counts that element's sites, in the structure's order.", "The polarisation is averaged over about 0.1 eV.", "Moments that are too large can reverse the polarisation's sign, as they do in iron.", "In our tests r²SCAN made most magnetic metals' net moments too large, a few by over half. A weak moment can be several times too large, and even a large one may not be real."], "caution": "Some of these results are doubtful; see the notes after them.", "values": {"magnetic_order": "ferromagnetic", "kind_of_order_is_decided_in_this_method": false, "net_moment_μB_per_formula_unit": 0.61, "magnetisation_T": 0.061, "site_moments_μB": {"Ni3": 0.17, "Ru": 0.31}, "spin_polarisation_at_fermi_level_percent": 3, "list_of_orders": [{"order": "parallel spins (0.1 μB on Ni and 0.2 μB on Ru)", "energy_meV_per_magnetic_atom": 0}, {"order": "no moments", "energy_meV_per_magnetic_atom": 0.3}]}, "structure": {"cell": {"a": 2.625, "c": 16.92}, "sites": [["Ni", "1a", 0, 0, 0], ["Ni", "2g", 0, 0, 0.1966], ["Ni", "2g", 0, 0, 0.3965], ["Ru", "1d", 0.5, 0.5, 0.5], ["Zn", "2h", 0.5, 0.5, 0.0983], ["Zn", "2h", 0.5, 0.5, 0.2953]], "relaxed_in": "r²SCAN", "starting_structure": "a calculated one from the Alexandria database"}, "ground_state": {"method": "r²SCAN", "program": "dft", "energy_above_hull_meV_per_atom": 43}, "notes_on_the_results": {"notes": ["By their coarse meshes of k-points, the list's energies can be several meV off.", "The magnetic order is undecided, since the lowest states are too close to rank with confidence. One of them has no moments, and the values are for another. DFT often gives a metal weak moments that the real one lacks, so this one's may not be real.", "This is the lowest state found from seven collinear starts. The list's distances and energies, per magnetic atom, are from rougher runs with fewer k-points, on the structure relaxed from parallel spins. With the full k-points, and relaxed only where that promised a gain, the best other state lies 1.2 meV per magnetic atom higher. The atoms that count as magnetic here are 2/5 of the Ni and all of the Ru.", "The ground state leaves out spin–orbit coupling, which is strong on Ru, and can change or remove the moments, and with them the order and any gap."]}}